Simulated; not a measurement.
{"formula": "Mg2V2O7", "space_group": "C2/m", "property": "dielectric response", "method": {"name": "r²SCAN perturbation theory, at 0 K", "program": "dft", "known_error": "In our tests against measurements, in r²SCAN, electronic permittivities under 5, in transition metals' compounds, were typically 10% off (4 crystals), and static ones over 40 were from 6 to 130% too high, the largest worst (8, mostly measured at room temperature)."}, "notes": ["The indices and the reflectance, at normal incidence, hold well below the gap and above the vibrations, and the polarisability is by Clausius and Mossotti's relation. A single permittivity is a mean over directions, and the single index and the reflectance follow from the mean electronic permittivity. The principal indices are listed lowest first, and the birefringence is their spread.", "Tensors have x along a and y in the plane of a and b, and a Born tensor is that of the atom at its site's listed position, with a row for each direction of the field. An element's sites are numbered in the structure's order.", "The listed frequencies are harmonic, at Γ and transverse, with each degenerate set given once. Stability away from Γ wasn't calculated.", "The remaining notes are on the crystal's structure and ground state.", "In our tests on thirteen oxides of pentavalent V, the gap in r²SCAN was from 13% narrower than the measured one to 30% wider, and more often wider."], "values": {"static_permittivity": 40.5, "electronic_permittivity": 4.05, "ionic_permittivity": 36.4, "refractive_index": 2.01, "principal_refractive_indices": [1.928, 1.932, 2.169], "birefringence": 0.241, "reflectance_below_the_gap": 0.113, "electronic_polarisability_Å3_per_formula_unit": 16.0, "static_permittivity_tensor": [[100, 0, -9.9], [0, 9.43, 0], [-9.9, 0, 11.6]], "electronic_permittivity_tensor": [[4.7, 0, -0.08], [0, 3.72, 0], [-0.08, 0, 3.74]], "born_charges_e": [{"site": "Mg", "mean": 2.56, "tensor": [[2.18, 0, -0.02], [0, 2.53, 0], [-0.07, 0, 2.95]]}, {"site": "V", "mean": 4.78, "tensor": [[6.79, 0, -0.43], [0, 3.93, 0], [-0.14, 0, 3.63]]}, {"site": "O1", "mean": -2.87, "tensor": [[-7.07, 0, 1.94], [0, -0.56, 0], [1.49, 0, -0.98]]}, {"site": "O2", "mean": -2.09, "tensor": [[-2.67, 0, -1.21], [0, -0.93, 0], [-0.63, 0, -2.68]]}, {"site": "O3", "mean": -1.91, "tensor": [[-1.39, -0.23, 0.34], [-0.07, -2.63, 1.29], [0.04, 1.28, -1.7]]}], "infrared_active_frequencies_cm-1": [74, 113, 211, 211, 240, 319, 344, 359, 371, 417, 490, 644, 802, 805, 932], "permittivity_that_each_adds": [27.7, 0.7, 0.53, 0.1, 3.49, 0.07, 0.37, 1.09, 0.2, 0.21, 0.03, 0.91, 0.42, 0.51, 0.13], "other_optical_frequencies_cm-1": [123, 215, 231, 246, 292, 301, 325, 359, 368, 405, 420, 497, 806, 899, 904], "highest_polar_longitudinal_frequency_cm-1": 1032}, "measured": ["Measured on Mg2V2O7 (P-1): static permittivity 10.5 (polycrystal, microwave dielectric measurement)."], "structure": {"cell": {"a": 6.379, "b": 8.611, "c": 4.94, "beta": 102.49}, "sites": [["Mg", "4g", 0, 0.315, 0], ["V", "4i", 0.2449, 0, 0.3963], ["O", "2c", 0, 0, 0.5], ["O", "4i", 0.4184, 0, 0.7222], ["O", "8j", 0.2302, 0.165, 0.2063]], "relaxed_in": "r²SCAN", "starting_structure": "a calculated one from the Alexandria database"}, "ground_state": {"method": "r²SCAN", "program": "dft", "energy_above_hull_meV_per_atom": 14, "magnetic_order": "none"}, "notes_on_the_results": {"notes": ["Of the 36.4 that the ions add to the mean permittivity, 27.7 comes from the vibration at 74 cm⁻¹ (kinetic energy 65% O and 32% V) and 3.49 from that at 240 cm⁻¹ (75% Mg and 23% O). The polar vibrations' mean frequency, weighted by what each adds and taken over inverse squares, is 84 cm⁻¹.", "The lowest optical vibration's kinetic energy is 65% O and 32% V, and the highest one's 99% O.", "The structure's symmetry forbids piezoelectricity.", "The remaining notes are on the crystal's structure and ground state.", "The crystal lies 14 meV per atom above another structure of this formula, a measured one (COD 9009746) in space group P2_1/c."]}, "run_times": {"this_property": ["r²SCAN DFPT Γ-point phonons, permittivity and Born charges with their ground state (11 atoms, 80 k-points, further k-points of its own for the field's response): 19 s on 16 vCPUs (AMD EPYC).", "r²SCAN DFPT Γ-point phonons with their ground state (11 atoms, 288 k-points): 35 s on 16 vCPUs (AMD EPYC).", "Together these used 14 vCPU-minutes."]}}